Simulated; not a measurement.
{"title": "Selective deposition: binding and first reactions of BuPO₃H₂ [butylphosphonic acid] on bare Pt(111)", "notation": "A star marks what is bound to the surface.", "series": [{"series": "Selective deposition: BuPO₃H₂ [butylphosphonic acid] on each surface", "what_changes": "the surface"}, {"series": "Selective deposition: each inhibitor on bare Pt(111)", "what_changes": "the inhibitor"}], "method": {"slab": "The slab was cut from the bulk crystal, with 4 atomic layers. The lowest 2 are held at the bulk's places. For this record DFT relaxed all but the 32 held atoms of the slab's 64 (Pt₆₄), in a periodic cell of 11.10 by 11.10 Å at 120° (1.07 nm²) that is 30 Å high.", "dft": "Plane-wave PAW DFT, with a cutoff of 570 eV (around which the plane waves fade out), a 3×3 mesh of k-points centred on Γ, Gaussian smearing of 0.2 eV and a dipole correction. Each gas is one molecule in a box, at the same cutoff. Structures were converged on r²SCAN+rVV10's own forces, to 0.03 eV/Å unless a doubt says otherwise, by our optimiser, in which a learned potential only chooses the next point. Each energy is then a single point with a search for lower electronic states, magnetic ones included. The values in optB88-vdW, rev-vdW-DF2 and RPBE are such single points on r²SCAN+rVV10's structures, and not those methods' own minima or saddles. RPBE has no dispersion term, so can put a state that dispersion binds, as it does a large adsorbed molecule, far too high.", "search_for_poses": "Poses of the whole molecule were proposed by the learned potential PET-MAD-S 1.6.0 and another learned potential, from 240 starts and by brief heating. DFT relaxed 6 of the lowest. The bound state is the lowest that stayed whole, of those and of the reactions' own starts, and a lower one may exist.", "search_for_reactions": "The sorts of reaction were chosen by rule, from the molecule's groups and the face's sites. Each was searched with the potential PET-MAD (PET-MAD-S 1.6, learned from r²SCAN without spin), with D3(BJ) added, from many docked starts at a few sites of each kind and from the lowest poses, by climbing from half-made bonds and by driving them. DFT followed the likeliest paths of the likeliest sorts, going by their tops and by how firmly their products are held. A product is its own path's, and a lower one may lie at another site. A saddle has a negative curvature in DFT, and was followed down on both sides. No barrier was searched for between the gas, the bound state and a path's own start. A lower path, or another reaction altogether, may exist.", "warnings": "The optimiser's points go through the program's interface for dynamics, which can warn of a trajectory's energy whenever the search jumps to an unrelated structure. A real change of electronic state at a given structure shows against its single point, and is then listed as a doubt.", "states": "All of these are r²SCAN+rVV10's, unless a key names another method. An atom's number is its place in the cell, and a bonded neighbour is any atom within about 1.3 times the sum of the covalent radii, which at a saddle can be a mere contact. Energies count from the surface before the step, with any arriving gas far away. An imaginary wavenumber is from DFT's curvature along a direction that the optimiser's model gave, so its size is a lower limit. Where a molecule has no bound empty level, its LUMO is a state of its box. A d band's centre is taken from 10 eV below the Fermi level to 5 eV above. The dipole is the whole cell's, and is positive where its positive end is on top. Lists of vibrations hold the other atoms still, and so can give a smaller imaginary one. Positions are those of the molecule and the atoms that hold it, with the vacuum along +z."}, "known_errors": ["This method's transition states missed our check against measurements: r²SCAN+rVV10 put 18 of 19, mostly of small molecules on silicon and metals, lower against the gas than experiments do, and was off by 0.38 eV on average (76% of their mean size, or 3.7 decades in a rate at 250 °C), and rev-vdW-DF2 by 0.30 eV (59%). A second check judged r²SCAN+rVV10's mean errors by pass marks that we fixed beforehand. Its measurements are mostly of small molecules, and its desorptions mostly of weakly bound ones, near 200 K. The 55 free-energy barriers to desorption from metals were 22% off, mostly too high, which passes, but is no better than guessing one value for all (rev-vdW-DF2 was 30% off, mostly too low, and misses). Without Au and Ag r²SCAN+rVV10's error is 32%, which would miss. The 31 on bare oxides and graphite were 18% off, which passes (rev-vdW-DF2 was 29% off, and misses). The 20 prefactors of desorption were 1.5 decades off, mostly too high, which only just passes, but is no better than guessing one value for all. The 16 free-energy barriers to a first reaction on metals were 26% off, mostly too low, which misses (rev-vdW-DF2 was 26% off, mostly too low, and misses). The 14 free-energy barriers to a layer's decomposition on metals were 51% off, mostly too high, which misses, and is no better than guessing one value for all (rev-vdW-DF2 was 50% off, and misses). The worst was four times too high, in a perfect layer that left its fragments no free site, and 3 more layers gave no value. The 10 chances that a precursor reacts at a collision were 4.2 decades off, too high in 8, which misses, and is no better than guessing one value for all (rev-vdW-DF2 was 4.0 decades off, too high in 8, and misses). About half of those references are our estimates from the dose that saturates a face, whereas the calculation is for its best site. The 12 chances that H₂ or CH₄ reacts at a collision with a metal were 1.6 decades off, too high in 12, which passes (rev-vdW-DF2 was 1.0 decades off, too high in 10, and passes). The 43 full layers' densities were 27% off, which misses. On metals the outcome was right for 42 of 43 molecules that react on heating, and 18 of 27 that leave whole, which misses. Another 5 of its slowest cases hadn't ended. No rate was checked for a precursor of Mo, Ru or Hf, on a native oxide, or for any precursor on a layer.", "In r²SCAN+rVV10, 39 bound states moved by 0.02 eV on average (1% of the binding), and by 0.2 eV at most. The tops of 34 fastest reactions moved by 0.11 eV (11% of the barrier): four were lower by 0.1 to 0.5 eV, and three were higher, the worst by 0.8 and 1.2 eV. Once a slower reaction's top fell by 0.5 eV, which made it the fastest. Both searches share their potentials and their rules for sites, so they can miss the same path.", "Outside the rates, energies are electronic ones, extrapolated to no smearing, with no zero-point, thermal or entropy terms and no spin–orbit coupling. They hold for this slab and coverage, and the slab's size wasn't varied for this case.", "The face is one ideal slab, without steps, defects or impurities other than any that its description names, and it carries one such molecule in each cell.", "These are calculated steps on ideal slabs, and no forecast of whether or where a film grows, even where the methods agree. A rule that we built on such steps called 22 of 50 published cases of selective deposition rightly (44%), where always saying “no selectivity” gets 25."], "doubts": ["Some of these results are doubtful; see the notes after them."], "binding": {"value": {"quantity": "adsorption energy, which is negative where it binds. With its sign turned it's the barrier to desorption, if none lies in the way of adsorption", "eV": {"r²SCAN+rVV10": -1.63, "optB88-vdW": -1.41, "rev-vdW-DF2": -1.27, "RPBE": 0.3}, "agreement": "The slab's 3 methods with dispersion agree on the sign, and span 0.36 eV, or 22% of r²SCAN+rVV10's value. RPBE, without dispersion, has the opposite sign to r²SCAN+rVV10."}, "relaxed_poses_above_the_lowest_in_r²SCAN+rVV10_eV": "0.00, 0.00, 0.00, 0.04, 0.04, 0.17. These are the relaxations' own energies, before any search for a lower magnetic state.", "held_by": "1 bond between its O and the face's Pt", "shortest_distances_Å": {"its O to the face's Pt": 2.14}, "its_most_stretched_bond": "O–H, by 3%", "states": {"the surface alone": {"bonded_neighbours_Å": {"Pt54": "9 Pt at 2.78 to 2.79", "Pt59": "9 Pt at 2.78 to 2.79"}, "bader_charges_e": {"Pt54": -0.05, "Pt59": -0.05}, "work_function_eV": 5.82, "d_band_centres_from_the_fermi_level_eV": {"Pt54": -2.42, "Pt59": -2.43}, "dipole_e_Å": 0.0}, "the free molecule": {"bonded_neighbours_Å": {"P69": "O70 1.47, O71 1.60, O72 1.60, C68 1.79", "O70": "P69 1.47", "H82": "O71 0.96"}, "bader_charges_e": {"P69": 3.63, "O70": -1.54, "H82": 0.61}, "homo_lumo_gap_eV": {"r²SCAN+rVV10": 6.79}}, "the bound molecule": {"bonded_neighbours_Å": {"Pt54": "O70 2.14, 9 Pt at 2.80 to 2.82", "Pt59": "9 Pt at 2.74 to 2.80", "P69": "O70 1.50, O71 1.57, O72 1.58, C68 1.78", "O70": "P69 1.50, Pt54 2.14", "H82": "O71 1.00"}, "bader_charges_e": {"Pt54": 0.18, "Pt59": -0.16, "P69": 3.63, "O70": -1.44, "H82": 0.59, "sum over the atoms from the gas": 0.09}, "work_function_eV": 4.73, "dipole_e_Å": 0.64}}, "vibrations": {"method": "r²SCAN+rVV10, harmonic, with imaginary wavenumbers written as negative", "moving_atoms": "C4H11O3P", "zero_point_energy_less_the_reactants_eV": -0.04, "wavenumbers_per_cm": [3787, 3088, 3065, 3053, 3046, 3033, 3013, 2938, 2905, 2902, 2859, 1478, 1467, 1457, 1442, 1402, 1388, 1370, 1322, 1317, 1288, 1234, 1204, 1130, 1105, 1065, 1055, 1038, 1017, 1012, 952, 907, 900, 877, 772, 744, 694, 485, 474, 470, 419, 381, 291, 280, 252, 248, 214, 169, 151, 123, 117, 112, 103, 79, 46, 34, 25]}, "positions_Å": "Pt54 1.40 8.81 12.86; Pt59 2.79 11.24 12.80; C65 -3.96 9.59 16.23; C66 -2.73 10.48 16.19; C67 -1.43 9.69 16.21; C68 -0.21 10.59 16.16; P69 1.33 9.71 16.04; O70 1.37 8.63 14.99; O71 2.52 10.74 15.95; O72 1.50 9.06 17.47; H73 -3.96 8.89 15.38; H74 -4.00 8.99 17.14; H75 -4.88 10.18 16.16; H76 -2.75 11.19 17.03; H77 -2.75 11.10 15.28; H78 -1.39 9.04 17.09; H79 -1.42 9.01 15.33; H80 -0.25 11.25 15.28; H81 -0.14 11.25 17.04; H82 2.75 11.00 15.02; H83 2.16 8.35 17.48"}, "reactions": [{"sort": "scission of its O–H bond", "equation": "BuPO₃H₂ → O₂P(OH)Bu* + H*, by O–H scission", "reacting_bonds": {"where_the_path's_search_began": "with the molecule's H brought to a Pt atom bonded to nine Pt, and its O to a Pt atom bonded to nine Pt", "bonds_to_break": ["O71–H82"], "pairs_that_the_search_drew_together": ["H82–Pt60", "O70–Pt57"]}, "outcome": "One saddle was found on the path.", "doubts": ["Some of these results are doubtful; see the notes after them."], "values": [{"quantity": "barrier, from the bound molecule to the highest saddle", "eV": {"r²SCAN+rVV10": 0.66, "optB88-vdW": 0.69, "rev-vdW-DF2": 0.68, "RPBE": 0.78}, "agreement": "The slab's 3 methods with dispersion span 0.03 eV, or 5% of r²SCAN+rVV10's value."}, {"quantity": "energy of the highest saddle, from the reactants apart", "eV": {"r²SCAN+rVV10": -0.97, "optB88-vdW": -0.72, "rev-vdW-DF2": -0.59, "RPBE": 1.08}, "agreement": "The slab's 3 methods with dispersion agree on the sign, and span 0.38 eV, or 39% of r²SCAN+rVV10's value. RPBE, without dispersion, has the opposite sign to r²SCAN+rVV10."}, {"quantity": "reaction energy with all the products on the surface, from the reactants apart", "eV": {"r²SCAN+rVV10": -1.57, "optB88-vdW": -1.2, "rev-vdW-DF2": -1.05, "RPBE": 0.74}, "agreement": "The slab's 3 methods with dispersion agree on the sign, and span 0.52 eV, or 33% of r²SCAN+rVV10's value. RPBE, without dispersion, has the opposite sign to r²SCAN+rVV10."}], "states": [{"state": "the path's start", "is": "a minimum", "energy_eV": -1.59, "lengths_Å": {"O71–H82": 0.99, "H82–Pt60": 2.54, "O70–Pt57": 2.15}, "bonded_neighbours_Å": {"Pt57": "O70 2.15, 9 Pt at 2.80 to 2.82", "Pt60": "9 Pt at 2.75 to 2.81", "O70": "P69 1.50, Pt57 2.15", "O71": "H82 0.99, P69 1.57", "H82": "O71 0.99"}, "bader_charges_e": {"Pt57": 0.18, "Pt60": -0.11, "O70": -1.44, "O71": -1.43, "H82": 0.61, "sum over the atoms from the gas": 0.08}, "work_function_eV": 4.78, "dipole_e_Å": 0.61}, {"state": "the saddle", "is": "a saddle", "energy_eV": -0.97, "lengths_Å": {"O71–H82": 1.47, "H82–Pt60": 1.65, "O70–Pt57": 2.08}, "imaginary_wavenumber_per_cm": 499, "bonded_neighbours_Å": {"Pt57": "O70 2.08, 9 Pt at 2.78 to 2.87", "Pt60": "H82 1.65, 9 Pt at 2.74 to 2.85", "O70": "P69 1.53, Pt57 2.08", "O71": "P69 1.53", "H82": "Pt60 1.65"}, "bader_charges_e": {"Pt57": 0.22, "Pt60": -0.14, "O70": -1.39, "O71": -1.4, "H82": 0.28, "sum over the atoms from the gas": -0.18}, "work_function_eV": 5.07, "dipole_e_Å": 0.44}, {"state": "the path's end", "is": "a minimum", "energy_eV": -1.57, "lengths_Å": {"O71–H82": 3.02, "H82–Pt60": 1.54, "O70–Pt57": 2.08}, "bonded_neighbours_Å": {"Pt57": "O70 2.08, 9 Pt at 2.77 to 2.85", "Pt60": "H82 1.54, 9 Pt at 2.74 to 2.85", "O70": "P69 1.53, Pt57 2.08", "O71": "P69 1.53, Pt61 2.10", "H82": "Pt60 1.54"}, "bader_charges_e": {"Pt57": 0.22, "Pt60": -0.01, "O70": -1.38, "O71": -1.39, "H82": 0.01, "sum over the atoms from the gas": -0.42}, "work_function_eV": 5.0, "dipole_e_Å": 0.48, "other_bonds_since_the_reactants": "Pt61–O71 formed"}], "vibrations_at_its_top": {"method": "r²SCAN+rVV10, harmonic, with imaginary wavenumbers written as negative", "moving_atoms": "C4H11O3P", "zero_point_energy_less_the_reactants_eV": -0.17, "wavenumbers_per_cm": [3792, 3090, 3059, 3050, 3036, 3015, 2978, 2962, 2945, 2930, 1484, 1473, 1463, 1454, 1418, 1391, 1372, 1329, 1323, 1298, 1296, 1234, 1209, 1103, 1071, 1059, 1032, 1015, 1007, 977, 903, 898, 871, 781, 752, 738, 703, 527, 482, 455, 410, 331, 283, 261, 248, 230, 210, 157, 145, 121, 106, 101, 72, 68, 54, 16, -498]}, "positions_Å": {"the saddle": "Pt57 5.55 6.46 12.85; Pt60 6.99 4.03 12.88; C65 5.76 11.77 16.30; C66 6.85 10.71 16.34; C67 6.28 9.29 16.25; C68 7.39 8.24 16.13; P69 6.80 6.59 15.78; O70 5.52 6.56 14.93; O71 7.95 5.76 15.20; O72 6.36 6.05 17.21; H73 5.16 11.67 15.39; H74 5.07 11.67 17.15; H75 6.18 12.78 16.31; H76 7.46 10.81 17.24; H77 7.53 10.86 15.49; H78 5.65 9.08 17.12; H79 5.63 9.23 15.37; H80 8.07 8.51 15.31; H81 8.00 8.18 17.04; H82 7.46 4.69 14.32; H83 5.72 5.34 17.15", "the path's end": "Pt57 5.51 6.40 12.85; Pt60 6.94 3.94 12.90; Pt61 8.35 6.41 12.88; C65 3.97 11.31 16.32; C66 5.37 10.74 16.19; C67 5.39 9.21 16.19; C68 6.80 8.65 15.98; P69 6.87 6.89 15.63; O70 5.60 6.41 14.93; O71 8.19 6.50 14.97; O72 6.85 6.26 17.09; H73 3.33 10.94 15.51; H74 3.51 11.04 17.27; H75 3.99 12.40 16.24; H76 6.02 11.12 16.99; H77 5.83 11.09 15.24; H78 4.97 8.82 17.12; H79 4.74 8.85 15.38; H80 7.28 9.15 15.12; H81 7.46 8.85 16.84; H82 6.95 3.80 14.43; H83 6.72 5.31 17.08"}, "notes_on_the_results": {"doubts": ["The program warned of the electronic state or energy of the surface before the step (unconfirmed nonmagnetic state).", "The program warned of the electronic state or energy of the path's start (unconfirmed nonmagnetic state).", "The program warned of the electronic state or energy of the saddle (unconfirmed nonmagnetic state).", "The program warned of the electronic state or energy of the path's end (unconfirmed nonmagnetic state)."]}}, {"sort": "scission of one of its C–H bonds", "equation": "BuPO₃H₂ → C₄H₁₀O₃P* + H*, by C–H scission", "reacting_bonds": {"where_the_path's_search_began": "at a C bonded to one C and three H, over one Pt atom", "bonds_to_break": ["C65–H73"], "pairs_that_the_search_drew_together": ["H73–Pt62", "C65–Pt62"]}, "outcome": "One saddle was found on the path.", "doubts": ["Some of these results are doubtful; see the notes after them."], "values": [{"quantity": "barrier, from the bound molecule to the highest saddle", "eV": {"r²SCAN+rVV10": 0.88, "optB88-vdW": 1.07, "rev-vdW-DF2": 0.96, "RPBE": 1.22}, "agreement": "The slab's 3 methods with dispersion span 0.19 eV, or 22% of r²SCAN+rVV10's value."}, {"quantity": "energy of the highest saddle, from the reactants apart", "eV": {"r²SCAN+rVV10": -0.76, "optB88-vdW": -0.34, "rev-vdW-DF2": -0.31, "RPBE": 1.52}, "agreement": "The slab's 3 methods with dispersion agree on the sign, and span 0.45 eV, or 59% of r²SCAN+rVV10's value. RPBE, without dispersion, has the opposite sign to r²SCAN+rVV10."}, {"quantity": "reaction energy with all the products on the surface, from the reactants apart", "eV": {"r²SCAN+rVV10": -1.65, "optB88-vdW": -1.18, "rev-vdW-DF2": -1.13, "RPBE": 0.73}, "agreement": "The slab's 3 methods with dispersion agree on the sign, and span 0.52 eV, or 32% of r²SCAN+rVV10's value. RPBE, without dispersion, has the opposite sign to r²SCAN+rVV10."}], "states": [{"state": "the saddle", "is": "a saddle", "energy_eV": -0.76, "lengths_Å": {"C65–H73": 1.51, "H73–Pt62": 1.63, "C65–Pt62": 2.26}, "imaginary_wavenumber_per_cm": 963, "bonded_neighbours_Å": {"Pt62": "H73 1.63, C65 2.26, 9 Pt at 2.78 to 2.91", "C65": "H75 1.09, H74 1.09, C66 1.51, Pt62 2.26", "H73": "Pt62 1.63"}, "bader_charges_e": {"Pt62": 0.04, "C65": -0.11, "H73": 0.09, "sum over the atoms from the gas": 0.21}, "work_function_eV": 4.39, "dipole_e_Å": 0.84, "other_bonds_since_the_reactants": "Pt49–O70 formed"}, {"state": "the path's end", "is": "a minimum", "energy_eV": -1.65, "lengths_Å": {"C65–H73": 3.66, "H73–Pt62": 3.33, "C65–Pt62": 2.08}, "bonded_neighbours_Å": {"Pt62": "C65 2.08, 9 Pt at 2.75 to 2.96", "C65": "H75 1.09, H74 1.09, C66 1.52, Pt62 2.08", "H73": "Pt60 1.84, Pt61 1.85, Pt57 1.86"}, "bader_charges_e": {"Pt62": 0.07, "C65": -0.05, "H73": -0.07, "sum over the atoms from the gas": 0.01}, "work_function_eV": 4.59, "dipole_e_Å": 0.72, "other_bonds_since_the_reactants": "Pt49–O70, Pt57–H73, Pt60–H73 and Pt61–H73 formed"}], "notes_on_the_results": {"doubts": ["The program warned of the electronic state or energy of the surface before the step (unconfirmed nonmagnetic state).", "The program warned of the electronic state or energy of the path's start (unconfirmed nonmagnetic state).", "The program warned of the electronic state or energy of the saddle (unconfirmed nonmagnetic state).", "The program warned of the electronic state or energy of the path's end (unconfirmed nonmagnetic state)."]}}], "rates": {"about": "Rates are by transition-state theory, from each named method's energies on r²SCAN+rVV10's structures, with a value for each temperature. The spread is the range of the methods' logarithms. rev-vdW-DF2 and optB88-vdW are close kin, so their agreement shows little. Gases are ideal, with their translation, rigid rotation, symmetry number and spin. Calculated vibrations are r²SCAN+rVV10's harmonic ones, of the whole molecule and of the surface's light atoms that it engages. A small imaginary one counts as real, and any under 50 cm⁻¹ is raised to that. Estimated vibrations come from a rule of ours, which turns a gas's rigid motions into soft vibrations and is fitted to calculated ones, so their prefactors are only typical ones. On 919 calculated states, most of them outside that fit, it misses the free energy's thermal part by 12% on average (about 13-fold in a rate at 280 °C), and by far more with bulky ligands, so it's shifted to match a like calculated state where there is one. Every site is taken to cover 0.2 nm², to match the calculated one, to ignore its neighbours and to trap each molecule that strikes it while it's empty. Desorption follows from that by detailed balance. “At once” marks a constant over kT/h, about 10¹³ s⁻¹, where this theory fails and no spread is given. A reaction's rate is how fast an unreacted site is converted for good, if that were its only reaction. A product can fall back until its by-product leaves, or until a further step uses it up, which is assumed to take a second. Only the time that a site spends unreacted is counted, so a rate can exceed that step's. An H atom that splits off an arriving molecule on a metal is assumed not to return. The rate includes the wait for a molecule, so it can't exceed the collisions, and methods that all reach that limit may still differ on the barrier. Tunnelling, other conformers and a weakly bound molecule's free gliding are left out, so the spread isn't the whole error. These are single steps on an ideal face, and not rates of growth.", "celsius": [150, 250, 350, 450], "gas_pressure_Pa": 10, "log10_collisions_with_a_site_per_second": [4.3, 4.3, 4.3, 4.2], "the_whole_molecule": {"vibrations": "calculated", "entropy_of_adsorption_J_per_mol_K_at_250_C_and_1_bar": -212, "desorption": {"log10_prefactor_per_second_at_250_C": 19.1, "arrhenius_activation_energy_eV_at_250_C": {"r²SCAN+rVV10": 1.62, "rev-vdW-DF2": 1.25, "optB88-vdW": 1.39}, "log10_rate_constant_per_second": {"r²SCAN+rVV10": [-0.1, 3.6, 6.1, 7.8], "rev-vdW-DF2": [4.2, 7.1, 9.0, 10.4], "optB88-vdW": [2.5, 5.7, 7.9, 9.4], "spread": [4.3, 3.5, 2.9, 2.6]}}, "log10_share_of_sites_taken_if_it_did_not_react": {"r²SCAN+rVV10": [0.0, -0.1, -1.8, -3.6], "rev-vdW-DF2": [-0.2, -2.8, -4.7, -6.1], "optB88-vdW": [0.0, -1.5, -3.6, -5.2], "spread": [0.2, 2.7, 2.9, 2.5]}}, "reactions": [{"equation": "BuPO₃H₂ → O₂P(OH)Bu* + H*, by O–H scission", "note": "By r²SCAN+rVV10 at 150 °C its H could return within a second, so its rate holds only if that H is carried off.", "vibrations": "calculated", "over_its_transition_state_from_the_bound_molecule": {"log10_prefactor_per_second_at_250_C": 12.8, "arrhenius_activation_energy_eV_at_250_C": {"r²SCAN+rVV10": 0.55, "rev-vdW-DF2": 0.57, "optB88-vdW": 0.58}, "log10_rate_constant_per_second": {"r²SCAN+rVV10": [6.2, 7.4, 8.3, 8.9], "rev-vdW-DF2": [5.9, 7.2, 8.1, 8.8], "optB88-vdW": [5.8, 7.2, 8.1, 8.7], "spread": [0.4, 0.2, 0.2, 0.2]}}, "log10_reverse_rate_constant_per_second": {"r²SCAN+rVV10": [6.6, 7.8, 8.7, 9.3], "rev-vdW-DF2": [8.1, 9.1, 9.7, 10.2], "optB88-vdW": [8.0, 9.0, 9.7, 10.2], "spread": [1.5, 1.3, 1.0, 0.9]}, "log10_chance_that_a_colliding_molecule_reacts_before_it_leaves": {"r²SCAN+rVV10": [0.0, 0.0, 0.0, 0.0], "rev-vdW-DF2": [0.0, -0.2, -0.9, -1.6], "optB88-vdW": [0.0, 0.0, -0.2, -0.7], "spread": [0.0, 0.2, 0.9, 1.6]}, "log10_rate_per_site_per_second_if_it_were_the_only_reaction": {"r²SCAN+rVV10": [4.3, 4.3, 4.3, 4.2], "rev-vdW-DF2": [4.3, 4.1, 3.3, 2.6], "optB88-vdW": [4.3, 4.3, 4.0, 3.5], "spread": [0.0, 0.2, 1.0, 1.6]}}, {"equation": "BuPO₃H₂ → C₄H₁₀O₃P* + H*, by C–H scission", "note": "By r²SCAN+rVV10 at 150 °C its H could return within a second, so its rate holds only if that H is carried off.", "vibrations": "calculated and estimated", "over_its_transition_state_from_the_bound_molecule": {"log10_prefactor_per_second_at_250_C": 12.4, "log10_rate_constant_per_second": {"r²SCAN+rVV10": [3.0, 4.8, 6.0, 6.9], "rev-vdW-DF2": [2.0, 4.0, 5.4, 6.3], "optB88-vdW": [0.7, 2.9, 4.5, 5.6], "spread": [2.3, 1.9, 1.5, 1.3]}}, "log10_rate_per_site_per_second_if_it_were_the_only_reaction": {"r²SCAN+rVV10": [3.0, 4.2, 3.9, 3.3], "rev-vdW-DF2": [1.8, 1.2, 0.6, 0.2], "optB88-vdW": [0.7, 1.5, 0.8, 0.4], "spread": [2.3, 3.0, 3.3, 3.1]}}]}, "notes_on_the_results": {"doubts": ["The program warned of the electronic state or energy of the surface alone (unconfirmed nonmagnetic state).", "The program warned of the electronic state or energy of the bound molecule (unconfirmed nonmagnetic state)."]}, "run_times": ["placing of the adsorbate's starts, by geometry alone: 4 s on 4 vCPUs (Intel Xeon).", "relaxations with a learned potential, and not DFT, 2 runs (83 atoms): 2 to 41 s each on one shared H100.", "anneals by molecular dynamics, and relaxations with a learned potential, and not DFT, 3 runs (83 atoms): 11 to 59 s each on one shared H100.", "search for poses with the learned potential PET-MAD-S 1.6.0 and D3 (83 atoms): 632 s on 16 vCPUs (Intel Xeon).", "r²SCAN+rVV10 relaxation, with the learned potential PET-MAD choosing the steps, 9 runs (64 to 83 atoms): 144 to 1,502 s each on 16 vCPUs (AMD EPYC, Intel Xeon).", "r²SCAN+rVV10 single point, with a search for lower electronic states, 10 runs (64 to 83 atoms): 2,282 to 9,393 s each on 16 vCPUs (AMD EPYC, Intel Xeon).", "r²SCAN+rVV10 relaxation of a molecule in the DFT code, with the learned potential PET-MAD choosing the steps (19 atoms): 46 s on 8 vCPUs (Intel Xeon).", "r²SCAN+rVV10 single point of a molecule in the DFT code, with a search for lower electronic states (19 atoms): 37 s on 8 vCPUs (AMD EPYC).", "search for the step's paths with the learned potential PET-MAD and D3(BJ), 2 runs (83 atoms): 1,265 to 1,940 s each on 32 vCPUs (AMD EPYC).", "r²SCAN+rVV10 search for saddles and their ends in the DFT code, with the learned potential PET-MAD choosing the steps, 2 runs (83 atoms): 7,767 to 8,318 s each on 32 vCPUs (Intel Xeon).", "rev-vdW-DF2 single point of a molecule in the DFT code, with a search for lower electronic states (19 atoms): 96 s on 8 vCPUs (Intel Xeon).", "optB88-vdW single point of a molecule in the DFT code, with a search for lower electronic states (19 atoms): 96 s on 8 vCPUs (Intel Xeon).", "RPBE single point of a molecule in the DFT code, with a search for lower electronic states (19 atoms): 14 s on 8 vCPUs (Intel Xeon).", "rev-vdW-DF2 single point, with a search for lower electronic states, 2 runs (64 to 83 atoms): 351 to 1,395 s each on 16 vCPUs (AMD EPYC, Intel Xeon).", "optB88-vdW single point, with a search for lower electronic states, 2 runs (64 to 83 atoms): 359 to 908 s each on 16 vCPUs (AMD EPYC, Intel Xeon).", "RPBE single point, with a search for lower electronic states, 2 runs (64 to 83 atoms): 391 to 615 s each on 16 vCPUs (AMD EPYC).", "rev-vdW-DF2 single points on 3 structures in the DFT code, with a search for lower electronic states, 2 runs (83 atoms): 1,732 to 3,470 s each on 16 vCPUs (AMD EPYC, Intel Xeon).", "optB88-vdW single points on 3 structures in the DFT code, with a search for lower electronic states, 2 runs (83 atoms): 2,211 to 5,505 s each on 16 vCPUs (Intel Xeon).", "RPBE single points on 3 structures in the DFT code, with a search for lower electronic states, 2 runs (83 atoms): 1,362 to 5,181 s each on 16 vCPUs (AMD EPYC, Intel Xeon).", "r²SCAN+rVV10 force constants by finite differences in the DFT code, 17 runs (64 to 83 atoms): 317 to 6,099 s each on 16 vCPUs (AMD EPYC, Intel Xeon).", "r²SCAN+rVV10 force constants by finite differences in the DFT code (19 atoms): 634 s on 8 vCPUs (AMD EPYC)."]}